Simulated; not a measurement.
{"formula": "RbCeHgTe3", "space_group": "Cmcm", "property": "altermagnetism and spin splitting", "method": {"name": "r²SCAN+rVV10", "program": "dft", "known_error": "Its classing of a given order agreed with a second analysis for all 137 antiferromagnets in our tests, so it is as sure as the calculated order and structure."}, "notes": ["The values leave out spin–orbit coupling.", "The remaining notes are on the crystal's structure and ground state.", "r²SCAN leaves the 4f electron of trivalent Ce at the Fermi level, which can make an insulator a metal. A partly filled 4f shell has several states in r²SCAN, and a calculation can end in one that is up to 0.1 eV per atom above the lowest.", "Beside the open 4f shell of trivalent Ce, Eu or Yb, the gap in r²SCAN+rVV10 usually opens at the 4f levels, and was 4 to 8 times too narrow in our tests on five oxides.", "r²SCAN+rVV10 can choose the wrong magnetic order, or give one to a crystal that really has none."], "values": {"is_altermagnet": false, "largest_spin_moment_within_a_sphere_μB": 1.05, "best_other_order_less_best_altermagnet_meV_per_magnetic_atom": -1.2}, "structure": {"cell": {"a": 4.592, "b": 15.905, "c": 11.989}, "sites": [["Rb", "4c", 0, 0.2479, 0.25], ["Ce", "4a", 0, 0, 0], ["Hg", "4c", 0, 0.5405, 0.25], ["Te", "4c", 0, 0.9271, 0.25], ["Te", "8f", 0, 0.3646, 0.5532]], "relaxed_in": "r²SCAN+rVV10", "starting_structure": "a calculated one from the Open Quantum Materials Database"}, "ground_state": {"method": "r²SCAN+rVV10", "program": "dft", "energy_above_hull_meV_per_atom": 0, "magnetic_order": "antiferromagnetic"}, "notes_on_the_results": {"notes": ["In the calculated order, spins are opposed in all of the Ce–Ce pairs at 4.59 Å and in all at 5.99 Å. The real crystal's pattern can be another.", "It isn't an altermagnet, since a translation takes one spin's atoms to the other's, which makes the two spins' bands the same at every k-point. Of the orders that were searched, the best altermagnet lies 1.2 meV per Ce higher. That compares the best order of each sort on the structure and k-points of the search's rougher runs, and so leaves out what each gains by relaxing."]}}